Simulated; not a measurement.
{"formula": "TaVBr6", "space_group": "P-31m", "property": "electric field gradients and quadrupole couplings", "method": {"name": "r²SCAN+U+rVV10 (U = 1 eV on V)", "program": "dft", "known_error": "In our tests on 74 crystals, none a known magnet or with a U, 83 quadrupole couplings lay typically 10% from the measured ones, but small ones can be far off, and in four salts with nearly degenerate d orbitals Fe's Mössbauer splittings were mostly 1.6 to 3 times too large."}, "notes": ["The gradients are for atoms at rest. Vzz is the tensor's principal value of largest size. A coupling is the size of eQVzz/h, for the isotope's tabulated quadrupole moment Q (Stone, IAEA, INDC(NDS)-0833, 2021).", "Spin–orbit coupling is left out, which can move the gradients at and beside Ta. In our tests it moved some heavy elements' by next to nothing, and Bi's in Bi₂Se₃ by over half.", "The gradients are those of the magnetic state, whose order, uneven filling of the orbitals or slight distortion can give a site a gradient or an asymmetry that the structure's symmetry forbids. Where it makes a site's atoms differ, the largest is given. An NQR line leaves out the hyperfine field of that order, which would split it.", "The remaining notes are on the crystal's structure and ground state.", "The magnetic orders were compared without spin–orbit coupling, which is strong on Ta, and can change which is lowest.", "r²SCAN+U+rVV10 can choose the wrong magnetic order, or give one to a crystal that really has none."], "caution": "Some of these results are doubtful; see the notes after them.", "structure": {"cell": {"a": 6.595, "c": 6.094}, "sites": [["Ta", "1a", 0, 0, 0], ["V", "1b", 0, 0, 0.5], ["Br", "6k", 0.318, 0, 0.2429]], "relaxed_in": "r²SCAN+U+rVV10 (U = 1 eV on V)", "starting_structure": "a calculated one, made by putting other elements into a structure from the Materials Project or the Crystallography Open Database and relaxing it with the learned potential PET-OMat"}, "values": {"sites": {"Ta": {"Vzz_1e21_V_per_m2": -30.0, "asymmetry": 0.01, "isotope": "181Ta", "quadrupole_coupling_size_MHz": 2296, "highest_NQR_line_MHz": 492}, "V": {"Vzz_1e21_V_per_m2": -0.67, "asymmetry": 0.01, "isotope": "51V", "quadrupole_coupling_size_MHz": 0.838, "highest_NQR_line_MHz": 0.18}, "Br": {"Vzz_1e21_V_per_m2": 16.0, "asymmetry": 0.93, "Vzz_axis": "towards a neighbouring Ta", "isotope": "79Br", "quadrupole_coupling_size_MHz": 120, "highest_NQR_line_MHz": 68.0}}}, "ground_state": {"method": "r²SCAN+U+rVV10", "program": "dft", "energy_above_hull_meV_per_atom": 39, "magnetic_order": "antiferromagnetic", "kind_of_order_is_decided_in_this_method": false}, "notes_on_the_results": {"notes": ["By Löwdin's projections, Br's p orbital along the axis of Vzz holds 1.68 electrons, and the two across it 1.82 each on average. These counts move charge from anions to cations, so they compare only between sites with like neighbours, and to about 0.03 electron. In our tests an imbalance of under 0.2 electron followed the gradient poorly.", "Where the asymmetry is near 1, Vzz's sign and axis say little.", "The remaining notes are on the crystal's structure and ground state.", "The magnetic order is undecided, since the lowest states are too close to rank with confidence.", "The electrons with a U may settle in several states, and this is the lowest that a search found in this cell.", "The crystal has moments on Ta, which has no U, and in our tests on such compounds the gap in r²SCAN+U+rVV10 was typically a third of HSE06's."]}, "run_times": {"this_property": ["r²SCAN+U+rVV10 single point with electric field gradients (16 atoms, 90 k-points, spin-polarised): 36 s on 16 vCPUs (Intel Xeon).", "r²SCAN+U+rVV10 single point (16 atoms, 90 k-points, spin-polarised): 61 s on 16 vCPUs (Intel Xeon).", "Together these used 26 vCPU-minutes."]}}